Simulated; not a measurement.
{"formula": "C12H11BrO4", "space_group": "P-1", "property": "effective masses", "method": {"name": "r²SCAN+rVV10 without spin–orbit coupling or phonons, as the bare bands' conductivity masses, averaged over each edge's carriers at 300 K", "program": "The DFT code and BoltzTraP2 26.3.1"}, "notes": ["A carrier's mass is the harmonic mean over directions.", "The distance to the next band is the least at one k-point, among the states within 0.1 eV of the edge.", "The remaining notes are on the crystal's structure and ground state.", "In a crystal of molecules, the gap in r²SCAN+rVV10 was typically 35 to 45% narrower than by G₀W₀ in our tests."], "values": {"electron_mass_mₑ": 3.2, "electron_masses_by_direction_mₑ": {"at 6° from a": 1.5, "at 16° from c": 5.9, "at 13° from the normal to the ac plane": 10}, "electron_density_of_states_mass_mₑ": 3.2, "effective_density_of_conduction_states_at_300_K_per_cm3": 1.5e+20, "conduction_bottom_at": "Γ", "distance_to_the_next_conduction_band_eV": 0.06, "hole_mass_mₑ": 4.5, "hole_masses_by_direction_mₑ": {"at 7° from a": 1.9, "at 11° from the normal to the ab plane": 12, "at 6° from the normal to the ac plane": 27}, "hole_density_of_states_mass_mₑ": 6.4, "effective_density_of_valence_states_at_300_K_per_cm3": 4e+20, "valence_top_at": "Γ", "distance_to_the_next_valence_band_eV": 0.0}, "structure": {"cell": {"a": 6.396, "b": 8.841, "c": 9.649, "alpha": 92.96, "beta": 86.37, "gamma": 98.73}, "sites": [["C", "2i", 0.0202, 0.1658, 0.3542], ["C", "2i", 0.0321, 0.0448, 0.82], ["C", "2i", 0.0931, 0.9081, 0.757], ["C", "2i", 0.1343, 0.9008, 0.2322], ["C", "2i", 0.1865, 0.1059, 0.4075], ["C", "2i", 0.2047, 0.4249, 0.0575], ["C", "2i", 0.2403, 0.9724, 0.3445], ["C", "2i", 0.2675, 0.8557, 0.8182], ["C", "2i", 0.3797, 0.6523, 0.6479], ["C", "2i", 0.392, 0.7669, 0.2745], ["C", "2i", 0.3876, 0.7444, 0.7792], ["C", "2i", 0.4497, 0.2745, 0.1234], ["H", "2i", 0.0154, 0.7256, 0.6014], ["H", "2i", 0.0699, 0.3337, 0.0682], ["H", "2i", 0.1155, 0.1023, 0.9068], ["H", "2i", 0.1576, 0.5349, 0.0887], ["H", "2i", 0.2692, 0.1612, 0.4952], ["H", "2i", 0.2706, 0.4241, 0.9506], ["H", "2i", 0.3142, 0.9186, 0.914], ["H", "2i", 0.3246, 0.7108, 0.5643], ["H", "2i", 0.3622, 0.6588, 0.3278], ["H", "2i", 0.4711, 0.3875, 0.3827], ["H", "2i", 0.5414, 0.779, 0.2121], ["O", "2i", 0.2218, 0.7746, 0.1871], ["O", "2i", 0.3636, 0.4033, 0.1511], ["O", "2i", 0.3952, 0.893, 0.376], ["O", "2i", 0.397, 0.1858, 0.0269], ["Br", "2i", 0.1759, 0.454, 0.6582]], "relaxed_in": "r²SCAN+rVV10", "starting_structure": "a measured one from the Crystallography Open Database"}, "ground_state": {"method": "r²SCAN+rVV10", "program": "dft", "energy_above_hull_meV_per_atom": 271, "magnetic_order": "none"}, "notes_on_the_results": {"notes": ["The remaining notes are on the crystal's structure and ground state.", "Its volume ends 8% smaller than in the measured structure from which it began. The calculation leaves out thermal and zero-point expansion."], "on_the_method": {"known_error": "We have no test on crystals of molecules or on bands as narrow as its electrons' and holes', whose masses depend strongly on the functional, and whose real carriers often hop as small polarons."}}, "run_times": {"this_property": ["r²SCAN+rVV10 single point with band energies, 6 runs (56 atoms, 24 k-points): from 6 s (bands at 1 k-point) to 53 s (bands at 320 k-points) on 16 vCPUs, summing to 2.9 min.", "BoltzTraP2, band interpolation and Boltzmann transport (56 atoms, 4 bands, 392 irreducible k-points): 4 s on 4 vCPUs (AMD EPYC).", "Together these used 47 vCPU-minutes."]}}